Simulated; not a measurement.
{"formula": "Y3Ru2Au", "space_group": "P4/mmm", "property": "Mössbauer parameters", "of": {"nucleus": "99Ru"}, "method": {"name": "r²SCAN", "program": "dft", "known_error": "In our tests its isomer shifts missed 11 measured ones by 0.06 mm/s on average, of a range of 1.9."}, "notes": ["The parameters are for atoms at rest. Velocities are for the γ ray of 89.4 keV. The coupling is eQVzz, for the excited level's tabulated quadrupole moment Q of +231 mb (Stone, IAEA, INDC(NDS)-0833, 2021).", "The isomer shift is against Ru metal, from the density at the nucleus by a straight line that is fitted to the measured shifts of 11 sites. Four of those are complex ions, which we calculated in salts of our own choice. We haven't compared this nucleus's calculated couplings with measured ones.", "Spin–orbit coupling is left out, which can move the gradients at and beside Au. In our tests it moved some heavy elements' by next to nothing, and Bi's in Bi₂Se₃ by over half."], "structure": {"cell": {"a": 3.435, "c": 10.524}, "sites": [["Y", "1a", 0, 0, 0], ["Y", "2g", 0, 0, 0.3171], ["Ru", "2h", 0.5, 0.5, 0.1649], ["Au", "1d", 0.5, 0.5, 0.5]], "relaxed_in": "r²SCAN", "starting_structure": "a calculated one from the Alexandria database"}, "values": {"sites": {"Ru": {"isomer_shift_mm_per_s": -0.15, "quadrupole_coupling_mm_per_s": 0.23, "Vzz_1e21_V_per_m2": 2.95, "asymmetry": 0, "Vzz_axis": "along c"}}}, "ground_state": {"method": "r²SCAN", "program": "dft", "energy_above_hull_meV_per_atom": 0, "magnetic_order": "none"}, "notes_on_the_results": {"notes": ["By Löwdin's projections, Ru's d orbitals hold 7.56 electrons, and dxy + dx²−y² − (dxz + dyz)/2 − dz² is −0.07, with z along the axis of Vzz. These counts move charge from anions to cations, so they compare only between sites with like neighbours, and to about 0.03 electron. A positive imbalance makes Vzz more positive, but uneven p orbitals, which aren't counted, often outweigh it."]}, "run_times": {"this_property": ["r²SCAN single point with electric field gradients (6 atoms, 3,240 k-points): 12 s on 16 vCPUs (AMD EPYC).", "r²SCAN single point with electric field gradients (6 atoms, 1,452 k-points): 18 s on 4 vCPUs (AMD EPYC).", "r²SCAN single point (6 atoms, 726 k-points): 13 s on 4 vCPUs (AMD EPYC).", "Together these used 5.3 vCPU-minutes."]}}